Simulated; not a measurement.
{"formula": "WSb2O6", "space_group": "P-1", "property": "point defect", "of": {"defect": "Nb on W's site", "site": ["W", "2i", 0.2681, 0.7734, -0.0002]}, "method": {"name": "DD-RSH-CAM supercell at one k-point, with the atoms held where r²SCAN left them after a search in PBEsol, and corrected for its size", "program": "VASP 6.6.1, with our DFT code for the band gap and the permittivities, and pydefect 0.10.1 for the correction", "known_error": "Four deep acceptors' levels were 0.4 to 1.2 eV deeper than measured."}, "notes": ["Where Nb has a partly filled d or f shell, its levels are less sure, since its structures and spins come from semilocal functionals, and a hybrid too can misplace such a shell.", "Only the nearest neighbours are listed, so longer bonds may be left out.", "The remaining notes are on the crystal's structure and ground state.", "The gap in r²SCAN is typically 20 to 30% too narrow, by our tests."], "caution": "Some of these results are doubtful; see the notes after them.", "values": {"host_band_gap_eV": 2.97, "stable_charges": [0, -1], "further_charges_may_be_stable": true, "transition_levels": [{"charges": "0/-1", "above_valence_band_eV": 0.69, "below_conduction_band_eV": 2.29}]}, "structure": {"cell": {"a": 7.471, "b": 7.501, "c": 10.252, "alpha": 70.81, "beta": 71.17, "gamma": 83.31}, "sites": [["W", "2i", 0.2277, 0.2714, 0.0107], ["W", "2i", 0.2681, 0.7734, -0.0002], ["Sb", "2i", 0.0683, 0.1255, 0.671], ["Sb", "2i", 0.1279, 0.5683, 0.6682], ["Sb", "2i", 0.3787, 0.9235, 0.3335], ["Sb", "2i", 0.425, 0.374, 0.3319], ["O", "2i", 0.0246, 0.7439, 0.9432], ["O", "2i", 0.0895, 0.7337, 0.1866], ["O", "2i", 0.1241, 0.8023, 0.434], ["O", "2i", 0.1942, 0.3774, 0.5635], ["O", "2i", 0.2424, 0.0895, 0.1852], ["O", "2i", 0.2504, 0.4747, 0.0599], ["O", "2i", 0.2453, 0.0253, 0.9435], ["O", "2i", 0.2659, 0.4031, 0.813], ["O", "2i", 0.3079, 0.1173, 0.4354], ["O", "2i", 0.3833, 0.69, 0.5626], ["O", "2i", 0.4011, 0.7576, 0.8147], ["O", "2i", 0.4749, 0.7541, 0.0577]], "relaxed_in": "r²SCAN", "starting_structure": "a calculated one from the Materials Cloud three-dimensional crystals database, as copied in the data set Massive Atomic Diversity"}, "ground_state": {"method": "r²SCAN", "program": "our DFT code", "energy_above_hull_meV_per_atom": 0, "magnetic_order": "none"}, "notes_on_the_results": {"notes": ["Charges from +1 to −1 were calculated, in a supercell of 72 atoms whose images lie 10.0 Å apart. There, at one mean-value k-point, away from Γ, VASP relaxed ten defect structures with PBEsol, and then, with r²SCAN, the best at each charge that the defect held. A relaxation stops, often at its first step in the second functional, once it is predicted to gain under 4 meV more in the first or 8 meV in the second, and that gain is counted. One that runs out of steps may have up to 50 meV left. The size correction (after Kumagai and Oba) uses a static permittivity of 19 to 76 by axis. Of two sites it is on the one that is lowest at a charge of −1, by 0.02 eV in PBEsol. Its other charges were started only there, and on another site its levels may differ.", "VASP then ran DD-RSH-CAM on two of the defect's structures and on the perfect cell, with the atoms held. Those are the states that were stable in r²SCAN or might become so, with any other spin that lay lowest in PBEsol but that neither of the two could hold, and the hybrid hasn't tested any other charge. The valence-band top is the perfect cell's highest level, moved by r²SCAN's step from its k-point to the true top, and the gap of 3.0 eV is DD-RSH-CAM's by our DFT code. These values leave out spin–orbit coupling, which narrows the ground state's gap by 0.02 eV. DD-RSH-CAM's share of exact exchange falls from 100% at short range to 19% at long range, which is the inverse of the crystal's electronic permittivity, and is half way between at 0.4 Å. Where a band edge is made of d levels whose shell isn't full, DD-RSH-CAM's gap can be far too wide: by 1 to 3 eV in the monoxides from MnO to NiO (Liu et al., 2020, J. Phys.: Condens. Matter 32, 015502). In our tests it is 0.7 eV too wide in TiO₂, whose shell is empty, and in LiCoO₂, whose cobalt has no moment, it is 6.5 eV where HSE06 gives 4.2.", "As the Fermi level rises through the gap, the defect's charge goes from 0 to −1. (0/−1) lies 0.69 eV above the valence-band top and 2.29 eV below the conduction-band bottom. No positive state was found to be stable in the gap (but no starting structure put a second hole into the first one's distortion).", "Counting from the valence-band top, the study from r²SCAN's energies, in HSE06's gap of 2.4 eV, has (0/−1) at 0.56 eV. That puts (0/−1) 1.88 eV below HSE06's conduction-band bottom. That study's energy at a charge of 0 isn't plain r²SCAN's, whose self-interaction tends to spread a carrier. The trapped hole's energy is taken from its orbital, as calculated in the same structure without that carrier.", "At a charge of −1, it has 6 O at 1.88 to 2.21 Å, where W had 6 O at 1.79 to 2.14 Å. At a charge of 0, with one unpaired electron and 67% of the atoms' spin on one Sb and two O, it has 6 O at 1.85 to 2.19 Å, where W had 6 O at 1.79 to 2.14 Å.", "At a charge of 0, DD-RSH-CAM leaves a force of 0.9 eV/Å, net of any in the perfect cell, on an atom, so that state might gain up to some tenths of an eV by relaxing. With self-interaction taken out, the study in r²SCAN traps a hole 0.56 eV from the valence-band top, at a charge of 0. Methods can differ by half an eV or more on such a carrier, even on one structure."]}, "run_times": {"this_property": ["Our DFT code, r²SCAN DFPT permittivity and Born charges with their ground state (36 atoms, 40 k-points, further k-points of its own for the field's response): 3.0 min on 16 vCPUs (AMD EPYC).", "Our DFT code, RPA@r²SCAN dielectric matrix at one q-point with its ground state (36 atoms, 2 k-points, 2,142 empty bands, 100 eV screening cutoff): 3.4 min on 16 vCPUs (Intel Xeon).", "Our DFT code, DD-RSH-CAM single point (36 atoms, 18 k-points): 3.0 min on 32 vCPUs (Intel Xeon).", "Our DFT code, r²SCAN single point (36 atoms, 18 k-points): 23 s on 4 vCPUs (Intel Xeon 6975P-C).", "Our DFT code, HSE06 single point (36 atoms, 18 k-points): 93 s on 32 vCPUs (AMD EPYC).", "Our DFT code, r²SCAN single point with band energies (36 atoms, 45 k-points, bands at 4 k-points): 56 s on 4 vCPUs (Intel Xeon 6975P-C).", "Our DFT code, r²SCAN DFPT Γ-point phonons, permittivity and Born charges with their ground state (36 atoms, 40 k-points, further k-points of its own for the field's response): 6.6 min on 16 vCPUs (AMD EPYC).", "Our DFT code, r²SCAN DFPT Γ-point phonons with their ground state (36 atoms, 140 k-points): 23 min on 16 vCPUs (AMD EPYC).", "pydefect, finite-size charge corrections, 16 runs: 2 to 3 s each on 4 vCPUs, summing to 38 s.", "Its runs, timed or not, include those on the perfect crystal, and the semilocal search for the defect's structures."]}}